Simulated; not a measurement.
{"subject": "Segregation of F to the coincidence interface of Mo(110) with TiN(001)", "series": ["Guests at the coincidence interface of Mo(110) with TiN(001), in which the guest changes", "F at the interfaces of Mo (bcc), in which the other material or the faces that meet changes"], "method": "Plane-wave PAW r²SCAN, at a cutoff of 570 eV, with no spin–orbit coupling, zero-point energy or entropy. The periodic cell has 150 sites and one guest for every 0.84 nm² of the interface, 8.2 Å from its images. Its size is fixed, and its second interface, whose atoms are held, is 13.4 Å away across the Mo. The learned potential PET-MAD proposed forms at the interface from 70 starts. r²SCAN relaxed 9 of those forms, mostly the likeliest to be lowest. The perfect crystal, in a cell of 128 sites, was searched likewise. The starts had the guest both on sites and in holes, and an atom that it replaces goes to the perfect crystal. A guest beside a vacancy wasn't tried, and a large one may lie lower there. Nor was it tried on the sites of the TiN or inside that, where it may lie lower. Relaxations ran to 0.015 eV/Å, looser than the program's default, on 5 k-points with a Gaussian smearing of 0.25 eV. Each energy is a single point on 30 k-points, at a smearing of 0.15 eV, with a search for lower electronic states, extrapolated to no smearing. In those the program solves a few k-points and interpolates to the rest, which isn't its default, and the search's trials take a coarser mesh. The other cells' meshes are about as dense. The other methods are such single points on r²SCAN's lowest structures, scaled to their own volume of Mo: PBEsol (510 eV, lengths × 0.9932) and RPBE (510 eV, lengths × 1.008). Neighbours are an element's atoms up to 1.25 times as far as its nearest. A segregation energy is a form's energy less that of the guest's lowest form in the perfect crystal, so a negative one means that the interface binds it. Whether the guest would dissolve or precipitate isn't tested.", "known_errors": "In our tests on 6 cases at interfaces, twice the area moved the lowest segregation energy by 0.04 eV on average (8% of the mean size, and at most 0.11 eV), and the change in the work of separation by 0.07 eV on average (8% of the mean size, and at most 0.18 eV). Harder searches on other potentials found a form over 0.05 eV lower, in the bulk or at the interface, in none of 20 random cases, and on the faces in 4 of 20. None of those tests had a compound wire or SiO2. ", "lab_check": "Too few measurements could be compared to pass or fail our segregation energies at interfaces. Against the only one, a loosely measured enthalpy at Al's interface with Al₂O₃, r²SCAN bound the guest too weakly, by 57% of the measured size.", "clean_interface": {"method": "r²SCAN", "surface_cells_of_wire_and_partner": [12, 10], "angle_between_their_shortest_lattice_vectors_deg": 26.2, "wire_strain_percent": 0, "partner_principal_strains_percent": [-1.9, -4.1], "wire_thickness_A": 13.4, "partner_thickness_A": 8.8, "wire_atoms_in_a_full_layer": 12, "wire_atoms_added_at_the_interface": -2, "wires_outer_layers": [{"atoms": 10, "spacing_from_the_partners_first_layer_A": 2.15}], "pairs_across_the_interface": {"Mo-N": {"shortest_A": 2.19, "within_2.7_A": {"pairs_per_nm2": 11.9, "mean_A": 2.21}}, "Mo-Ti": {"shortest_A": 2.7, "within_3.77_A": {"pairs_per_nm2": 47.5, "mean_A": 2.96}}}, "parted_face": "The faces keep the interface's own arrangement or number of atoms, so they aren't both perfect.", "work_of_adhesion_against_a_perfect_face_J_m2": 2.2, "work_of_parting_one_layer_within_the_wire_J_m2": 5.0, "found_by": "learned potentials' searches over translations and the number of the wire's atoms, with the lowest forms relaxed in r²SCAN. The orientation and termination were chosen, and the interface was kept sharp."}, "in_the_perfect_crystal": [{"form": "in place of Mo", "r²SCAN": {"site_without_the_guest": {"neighbours": "14 Mo at a mean 2.91 Å", "Voronoi_volume_A3": 15.6}, "guest_off_that_site_A": 1.08, "guest_to_neighbours_A": {"Mo": [2.16, 2.32, 2.32, 2.33, 2.33]}, "guest_Voronoi_volume_A3": 14.8, "largest_move_of_the_host_A": 0.09, "guest_Bader_charge_e": -0.79}}, {"form": "interstitial", "r²SCAN": {"nearest_site_of_the_clean_cell_A": 1.76, "guest_to_neighbours_A": {"Mo": [2.03, 2.03, 2.03, 2.03]}, "guest_Voronoi_volume_A3": 11.0, "largest_move_of_the_host_A": 0.28, "guest_Bader_charge_e": -0.82, "above_the_lowest_eV": 0.34}}], "at_the_interface": [{"form": "interstitial, 0.8 Å from the plane", "such_places_per_nm2": 2.37, "r²SCAN": {"nearest_site_of_the_clean_cell_A": 1.8, "guest_to_neighbours_A": {"Ti": [2.04], "Mo": [2.24, 2.27, 2.29], "N": [2.65, 2.72, 2.79, 2.84]}, "guest_Voronoi_volume_A3": 12.8, "largest_move_of_the_host_A": 0.45, "guest_Bader_charge_e": -0.83, "segregation_energy_eV": -3.24}}, {"form": "interstitial, 0.8 Å from the plane", "such_places_per_nm2": 2.37, "r²SCAN": {"nearest_site_of_the_clean_cell_A": 1.88, "guest_to_neighbours_A": {"Ti": [2.09], "Mo": [2.23, 2.28, 2.37, 2.75], "N": [2.54, 2.74, 2.9, 3.01]}, "guest_Voronoi_volume_A3": 12.9, "largest_move_of_the_host_A": 0.39, "guest_Bader_charge_e": -0.84, "segregation_energy_eV": -3.24}}, {"form": "interstitial, 1.0 Å from the plane", "such_places_per_nm2": 2.37, "r²SCAN": {"nearest_site_of_the_clean_cell_A": 1.58, "guest_to_neighbours_A": {"Mo": [2.15, 2.16, 2.4], "Ti": [2.33, 2.47], "N": [2.49, 2.56]}, "guest_Voronoi_volume_A3": 13.6, "largest_move_of_the_host_A": 0.59, "guest_Bader_charge_e": -0.83, "segregation_energy_eV": -3.23}}, {"form": "interstitial, 0.8 Å from the plane", "such_places_per_nm2": 1.19, "r²SCAN": {"nearest_site_of_the_clean_cell_A": 1.79, "guest_to_neighbours_A": {"Ti": [2.05], "Mo": [2.24, 2.28, 2.47, 2.77], "N": [2.57, 2.75, 2.87, 2.95]}, "guest_Voronoi_volume_A3": 13.1, "largest_move_of_the_host_A": 0.43, "guest_Bader_charge_e": -0.83, "segregation_energy_eV": -3.22}}, {"form": "interstitial, 0.8 Å from the plane", "such_places_per_nm2": 1.19, "r²SCAN": {"nearest_site_of_the_clean_cell_A": 1.78, "guest_to_neighbours_A": {"Ti": [2.05], "Mo": [2.2, 2.21, 2.32], "N": [2.57, 2.74, 2.78, 2.91]}, "guest_Voronoi_volume_A3": 12.4, "largest_move_of_the_host_A": 0.38, "guest_Bader_charge_e": -0.83, "segregation_energy_eV": -3.05}}, {"form": "interstitial, 0.8 Å from the plane", "such_places_per_nm2": 2.37, "r²SCAN": {"nearest_site_of_the_clean_cell_A": 1.58, "guest_to_neighbours_A": {"Ti": [2.07], "Mo": [2.2, 2.24, 2.3], "N": [2.55, 2.76, 2.78, 2.95]}, "guest_Voronoi_volume_A3": 12.5, "largest_move_of_the_host_A": 0.63, "guest_Bader_charge_e": -0.84, "segregation_energy_eV": -2.84}}], "lowest_form": {"segregation_energy_eV": {"r²SCAN": -3.24, "PBEsol": -3.15, "RPBE": -2.97}, "agreement": "The methods agree on the sign. In r²SCAN, PBEsol and RPBE the interface binds the guest. They span 0.27 eV, or 8% of the largest."}, "cohesion": {"method": "The cell is parted between its two materials by 13 Å of vacuum, with a dipole correction, and relaxed. The change in the work of separation is the guest's energy on the faces less that in its lowest form at the interface (Rice and Wang's measure), so a positive one strengthens it and a negative one embrittles it. This is ideal brittle parting, with no plasticity, and it matters only as far as the guest gathers there. r²SCAN relaxed 6 of the potential's forms on the faces. Places that would also send a loosely bound Mo atom of the face to the perfect crystal aren't counted. The two materials stay joined at the cell's second interface.", "lab_check": "This sort missed its lab check, of the sign of a guest's effect on adhesion. With the guest in the lowest form that counted on either face, r²SCAN (in some cases r²SCAN+rVV10) had the right sign in 12 of 13 cases where it lowers a measured adhesion, and in 6 of 11 where it raises one (3 of 11 before we found values on oxides' faces unsound, and stopped counting them). With the guest kept on the wire's face those were 9 of 13 and 9 of 11. Most of the measurements are loose, and a bare face can be far more reactive than a real one.", "doubts": ["Some of these results are doubtful; see the notes after them."], "with_the_guest_on_the_face_of_the_wire": {"form": "added, 1.4 Å beyond the outermost plane of the face of Mo", "r²SCAN": {"guest_to_neighbours_A": {"Mo": [2.1, 2.11]}, "largest_move_of_the_host_A": 0.12, "guest_Bader_charge_e": -0.74, "change_in_work_function_eV": 0.09, "segregation_energy_eV": -5.84}, "change_in_work_of_separation_eV_per_guest": {"r²SCAN": -2.59, "PBEsol": -2.63, "RPBE": -2.74}, "at_this_coverage": {"r²SCAN": {"J_m2": -0.49, "percent_of_the_clean_work": -16.6}}, "agreement": "The methods agree on the sign. In r²SCAN, PBEsol and RPBE it lowers the work of separation of the interface. They span 0.15 eV, or 5% of the largest."}, "with_the_guest_on_the_face_of_the_other_material": {"form": "added, 2.1 Å beyond the outermost plane of the face of TiN", "r²SCAN": {"guest_to_neighbours_A": {"Ti": [1.8]}, "largest_move_of_the_host_A": 0.47, "guest_Bader_charge_e": -0.69, "change_in_work_function_eV": 0.7, "segregation_energy_eV": -5.74}, "change_in_work_of_separation_eV_per_guest": {"r²SCAN": -2.49, "PBEsol": -2.35, "RPBE": -2.67}, "at_this_coverage": {"r²SCAN": {"J_m2": -0.47, "percent_of_the_clean_work": -15.9}}, "agreement": "The methods agree on the sign. In r²SCAN, PBEsol and RPBE it lowers the work of this parting, which isn't the easiest. They span 0.32 eV, or 12% of the largest."}, "notes_on_the_results": {"doubts": ["Relaxed again without the guest, the host of the form on the Mo ends in another form, 1.51 eV below the clean parted cell in r²SCAN. The guest's energies there count from that host. If it takes that form only once the guest has gone, they're too high by as much.", "So its faces are metastable, and the value of a guest that disturbs them is unsure by up to about 1.6 eV."]}}, "structure": {"about": "The lowest form at the interface, relaxed in r²SCAN, in Å, from the guest outwards. The interface is normal to z.", "cell": [[8.186, 0.0, 0.0], [1.819, 10.29, 0.0], [0.0, 0.0, 22.202]], "atoms": "F 0.00 0.00 0.00; Ti -0.13 0.02 2.04; Mo -0.41 2.19 -0.23; Mo 0.37 -2.21 -0.40; Mo 2.22 0.36 -0.39; N 1.91 0.04 1.83; N -0.06 -2.02 1.82; N -2.17 0.03 1.76; Mo -2.79 0.27 -0.40; N -0.17 2.07 1.93; Mo -1.23 -0.85 -2.57; Mo 1.53 -0.86 -2.58; Mo 0.70 1.77 -2.56; Ti 1.98 -2.03 1.84; Ti 1.89 2.07 1.90; Ti -2.12 -2.02 1.76; Ti -2.23 2.10 1.90; Mo -2.07 1.76 -2.49; N -0.12 0.02 4.03; Mo 1.57 3.82 -0.20; Mo -0.33 -3.40 -2.54; Ti 3.95 0.04 1.84; Mo -1.78 -4.05 -0.26; Ti 1.94 0.02 4.00; Ti -0.07 -2.05 4.00; Ti -0.03 -4.12 1.85; Mo 3.35 1.70 -2.53; Ti -2.18 0.02 3.99; Ti -0.17 2.08 4.05; Ti -0.21 4.15 1.92; Mo -1.96 4.27 -0.23; Mo 1.75 -4.39 -0.30; Mo -3.92 -0.84 -2.55; Mo -0.31 0.46 -4.74; Mo 4.09 2.54 -0.24; N 3.92 2.11 1.94; Mo 2.43 -3.37 -2.55; N 1.97 -2.04 3.98; N -2.12 -2.03 3.93; N 1.82 4.12 1.97; N 1.88 2.08 4.05; N -2.06 -4.07 1.90; Mo -4.40 -2.22 -0.37; N 2.01 -4.11 1.88; Mo -0.28 4.30 -2.49; N -4.18 -2.03 1.84; N -2.21 2.08 4.04; N -2.25 4.17 1.93; Mo 0.62 -2.12 -4.77; Mo -3.08 -3.48 -2.48; Mo 2.45 0.47 -4.77; Mo -2.11 -2.10 -4.75; Mo 2.47 4.36 -2.54; N 3.98 0.02 4.00; Mo -3.02 0.49 -4.74; N -0.03 -4.10 4.01; Mo -1.20 3.04 -4.73; N -0.21 4.14 4.05; Mo 1.52 3.03 -4.75; Mo -3.09 4.29 -2.56; Ti 3.87 4.15 1.94; Ti 3.93 2.08 4.05; Ti -2.07 -4.08 3.99; Ti 2.02 -4.10 4.00; Ti 1.83 4.13 4.06; Ti -4.12 -4.08 1.84; Ti -4.17 -2.04 3.96; Ti -0.11 0.00 6.11; Mo 3.35 -2.11 -4.76; Ti -2.25 4.15 4.03; N -0.07 -2.05 6.14; N 1.94 0.00 6.18; N -2.17 0.01 6.14; N -0.16 2.07 6.19; Mo -1.21 -4.68 -4.74; Ti -2.12 -2.05 6.12; Ti 1.98 -2.05 6.17; Ti 1.89 2.06 6.20; Mo 1.51 -4.67 -4.76; Ti -2.22 2.06 6.22; N 3.88 4.13 4.06; N -4.12 -4.09 3.98; Mo 4.27 3.04 -4.75; Mo -1.21 -0.80 -6.97; Mo 1.51 -0.80 -6.96; Mo 0.61 1.78 -6.97; Ti 3.97 0.00 6.18; Ti -0.02 -4.10 6.20; Ti -0.20 4.13 6.22; Mo -2.10 1.77 -6.97; N 3.93 2.06 6.21; N -2.07 -4.10 6.14; N 2.02 -4.10 6.18; N -4.17 -2.05 6.13; N 1.84 4.13 6.22; Mo -3.92 -4.67 -4.75; Mo -0.32 -3.37 -6.98; N -2.26 4.13 6.19; Mo 3.34 1.77 -6.96; Mo -3.91 -0.81 -6.97; Mo 2.45 -3.37 -6.96; N -0.12 0.00 8.20; Mo -0.30 4.34 -6.97; Mo -3.02 -3.38 -6.98; Ti 3.88 4.14 6.20; Ti -4.13 -4.09 6.14; Ti -2.17 -0.05 8.27; Ti -0.04 -2.00 8.31; Ti -0.18 2.04 8.31; Mo 2.44 4.35 -6.96; Ti 1.97 0.05 8.41; N -2.11 -2.06 8.14; Mo -3.01 4.34 -6.96; N 1.98 -2.06 8.32; N 1.88 2.05 8.40; N -2.20 2.03 8.39; Mo -0.32 0.50 -9.22; N 4.00 -0.05 8.36; N -0.04 -4.06 8.36; N -0.22 4.15 8.39; Mo 0.61 -2.11 -9.16; Ti -2.06 -4.06 8.27; Mo 2.44 0.48 -9.15; Ti 1.80 4.09 8.37; Ti 3.97 2.09 8.37; Ti -4.19 -2.12 8.31; Ti -2.23 4.14 8.31; Ti 1.99 -4.16 8.41; Mo -3.03 0.53 -9.21; Mo -2.11 -2.07 -9.26; Mo 1.49 3.08 -9.17; Mo -1.21 3.07 -9.23; Mo 3.35 -2.03 -9.16; N -4.11 -4.11 8.20; N 3.89 4.12 8.40; Mo 1.52 -4.62 -9.15; Mo -1.20 -4.67 -9.21; Mo 4.29 3.07 -9.17; Mo -1.18 -0.78 10.87; Mo -2.12 1.86 10.60; Mo -3.90 -4.65 -9.22; Mo 1.47 -0.84 10.91; Mo 0.69 1.79 10.89; Mo -0.32 -3.46 10.70; Mo -3.91 -0.66 10.70; Mo -0.29 4.31 10.60; Mo 3.28 1.79 10.96; Mo 2.48 -3.27 10.91; Mo -3.05 -3.34 10.87; Mo 2.50 4.39 10.96; Mo -3.10 4.38 10.89"}, "run_times": ["relaxations with the learned potential PET-MAD, which propose the guest's sites, 4 runs (128 to 150 atoms): 80 to 314 s each on 16 vCPUs (AMD EPYC, Intel Xeon).", "r²SCAN relaxation, 16 runs (128 to 151 atoms): 215 to 1,293 s each on 8 vCPUs (AMD EPYC, Intel Xeon).", "r²SCAN relaxation, in which at least one calculation stopped for want of memory: 594 s on 8 vCPUs (AMD EPYC).", "r²SCAN relaxation (129 atoms): 245 s on 16 vCPUs (AMD EPYC).", "r²SCAN single point, with a search for lower electronic states, in the DFT code, 3 runs (128 to 129 atoms): 343 to 412 s each on 16 vCPUs (AMD EPYC).", "PBEsol stresses of the perfect crystal, for its lattice, in the DFT code (1 atoms): 5 s on 16 vCPUs (AMD EPYC).", "PBEsol single point, with a search for lower electronic states, in the DFT code, 2 runs (128 atoms): 33 to 34 s each on one H200.", "RPBE stresses of the perfect crystal, for its lattice, in the DFT code (1 atoms): 4 s on 16 vCPUs (AMD EPYC).", "RPBE single point, with a search for lower electronic states, in the DFT code, 2 runs (128 atoms): 18 to 21 s each on one H200.", "r²SCAN single point, with a search for lower electronic states, in the DFT code, 11 runs (150 to 151 atoms): 47 to 114 s each on one H100.", "PBEsol single point, with a search for lower electronic states, in the DFT code, 6 runs (150 to 151 atoms): 26 to 39 s each on one H100.", "RPBE single point, with a search for lower electronic states, in the DFT code, 6 runs (150 to 151 atoms): 30 to 49 s each on one H100.", "r²SCAN relaxation, 13 runs (149 to 151 atoms): 18 to 32 s each on one H100."]}